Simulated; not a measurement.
{"formula": "YZn3N3", "space_group": "P6_3/mmc", "property": "point defect", "of": {"defect": "Er on Y's site"}, "method": {"name": "HSE06 supercell at one k-point, with the atoms held where r²SCAN left them after a search in PBEsol, and corrected for its size, with the 4f electrons of Er held in the core, as many as Er³⁺ has", "program": "VASP 6.6.1, with our DFT code for the band gap and the permittivities, and pydefect 0.10.1 for the correction", "known_error": "This sort of defect wasn't checked systematically, but donors' levels deeper than 0.1 eV were 0.3 eV from measured ones on average, and anion vacancies' 0.5 eV; any level at which the 4f shell of Er gains or loses an electron is missing, and so is any charge that needs one."}, "notes": ["Charges from +2 to −2 were calculated, in a supercell of 126 atoms whose images lie 10.2 Å apart. There, at one mean-value k-point, away from Γ, VASP relaxed 16 defect structures with PBEsol, and then, with r²SCAN, the best at each charge that the defect held. A relaxation stops, often at its first step in the second functional, once it is predicted to gain under 4 meV more in the first or 8 meV in the second, and that gain is counted. One that runs out of steps may have up to 50 meV left. The size correction (after Kumagai and Oba) uses a static permittivity of 21 to 22 by axis.", "VASP then ran HSE06 on one of the defect's structures and on the perfect cell, with the atoms held. Those are the states that were stable in r²SCAN or might become so, and the hybrid hasn't tested any other charge. The valence-band top is the perfect cell's highest level, moved by r²SCAN's step from its k-point to the true top, and the gap of 1.8 eV is HSE06's by our DFT code.", "The 4f electrons of Er are held in the core, so any band edge, level or trapping that they would bring is left out.", "An electron that might trap itself beside it wasn't sought. Only the nearest neighbours are listed, so longer bonds may be left out."], "values": {"host_band_gap_eV": 1.84, "stable_charges": [0], "transition_levels": []}, "structure": {"cell": {"a": 3.4, "c": 17.219}, "sites": [["Y", "2a", 0, 0, 0], ["Zn", "2c", "1/3", "2/3", 0.25], ["Zn", "4f", "1/3", "2/3", 0.6329], ["N", "2d", "1/3", "2/3", 0.75], ["N", "4f", "1/3", "2/3", 0.0802]], "relaxed_in": "r²SCAN", "starting_structure": "a guess, made by putting other elements into a structure that a learned potential had relaxed, and scaling its cell"}, "ground_state": {"method": "r²SCAN", "program": "our DFT code", "energy_above_hull_meV_per_atom": 0, "magnetic_order": "none"}, "notes_on_the_results": {"notes": ["The defect is neutral at every Fermi level, with no level found in the gap. No positive state was found to be stable in the gap. No negative state was found to be stable in the gap.", "Counting from the valence-band top, the study from r²SCAN's energies, in the same gap, has no level in the gap.", "At a charge of 0, it has 6 N at 2.38 Å, where Y had 6 N at 2.40 Å.", "The remaining notes are on the crystal's structure and ground state.", "At its size, the gap in r²SCAN is typically 20 to 40% too narrow, by our tests, and can be under half the real one."]}, "run_times": {"this_property": ["Our DFT code, r²SCAN single point (14 atoms, 98 k-points): 8 s on 4 vCPUs (AMD EPYC).", "Our DFT code, HSE06 single point (14 atoms, 128 k-points): 29 s on 16 vCPUs (AMD EPYC).", "Our DFT code, r²SCAN single point with band energies (14 atoms, 162 k-points, bands at 4 k-points): 10 s on 4 vCPUs (AMD EPYC).", "Our DFT code, r²SCAN DFPT Γ-point phonons, permittivity and Born charges with their ground state (14 atoms, 162 k-points, 507-point k-mesh for the density and further k-points of its own for the field's response): 88 s on 16 vCPUs (AMD EPYC).", "pydefect, finite-size charge corrections, 14 runs: 2 to 4 s each on 4 vCPUs, summing to 33 s.", "Its runs, timed or not, include those on the perfect crystal, and the semilocal search for the defect's structures."]}}